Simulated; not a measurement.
{"formula": "LiYF4", "space_group": "I4_1/a", "property": "relaxed structure and ground state", "method": {"name": "rVV10", "program": "VASP 6.6.1", "in_general": "The crystal is relaxed with density functional theory in VASP, a plane-wave PAW code, using rVV10, a nonlocal van der Waals functional, with spin. DFT starts from a learned potential's guess (PET-MAD or PET-OMat) where that lies near the starting structure, and from the starting structure too where the guess goes far. A few collinear magnetic orders are tried wherever a moment survives, and the relaxation keeps the starting symmetry unless such an order lowers it. All this is at 0 K, for perfectly ordered crystals, without zero-point energy, spin–orbit coupling or a Hubbard U. VASP gives the energies, forces and stresses, and our own optimiser moves the atoms and the cell, with the stress corrected for the finite cutoff."}, "structure": {"origin_choice": 2, "cell": {"a": 5.192, "c": 10.827}, "sites": [["Li", "4a", 0, 0.25, 0.125], ["Y", "4b", 0, 0.25, 0.625], ["F", "16f", 0.1639, 0.0291, 0.7943]], "relaxed_in": "rVV10", "starting_structure": "a measured one from the Crystallography Open Database", "before_relaxation": {"space_group": "I4_1/a", "origin_choice": 2, "cell": {"a": 5.164, "c": 10.741}, "sites": [["Li", "4a", 0, 0.25, 0.125], ["Y", "4b", 0, 0.25, 0.625], ["F", "16f", 0.1645, 0.0317, 0.7937]]}}, "values": {"volume_Å3_per_atom": 12.16, "density_g_per_cm3": 3.91, "formation_energy_eV_per_atom": -3.934, "band_gap_eV": 7.64, "least_direct_gap_eV": 7.69, "magnetic_order": "none"}, "measured": ["Measured at an unlisted temperature: a = 5.164 Å and c = 10.741 Å (Garcia and Ryan, Acta Crystallographica C, 1993; COD 2001129). The relaxed volume is 1.9% larger. In the measured cell, the relaxed fractional coordinates put every atom within 0.02 Å of its measured place."], "notes_on_the_results": {"notes": ["Relaxed LiYF₄: space group I4_1/a, 12 atoms in the primitive cell, 12.16 Å³ per atom, 3.91 g/cm³", "Neighbours: Li has 4 F at 1.89 Å [LiF₄ tetrahedron, angles 102 to 125°]. Y has 8 F (4 at 2.26 and 4 at 2.32 Å) [YF₈ triangular dodecahedron]. F has 1 Li at 1.89 Å and 2 Y at 2.26 and 2.32 Å. The shortest Li–Y distance is 3.67 Å, Li–Li 3.75 Å and Y–Y 3.75 Å.", "Formation energy: −3.934 eV per atom, from bcc Li (space group Im-3m), hcp Y (space group P6_3/mmc) and F₂ molecules.", "Magnetism: no moments survive from a start with parallel spins.", "Band gap (rVV10): 7.64 eV, indirect, from the zone-boundary point k = (0, 0, 1) to Γ. The least direct gap is 7.69 eV, at Γ. Here k is in the reciprocal axes of the conventional cell."]}, "run_times": {"this_calculation": ["VASP, rVV10 single point, 2 runs (12 atoms): 49 s (128 k-points) and 51 s (32 k-points, spin-polarised, light settings) on 16 vCPUs (AMD EPYC).", "The learned potential PET-OMat, finite-difference Hessian to precondition DFT's relaxation (12 atoms): 11 s on 4 vCPUs (AMD EPYC).", "VASP, rVV10 relaxation (12 atoms, 32 k-points, 3 steps): 67 s on 16 vCPUs (AMD EPYC).", "VASP, rVV10 single point with band energies (12 atoms, 75 k-points, bands at 86 k-points): 61 s on 16 vCPUs (AMD EPYC).", "Together these used 62 vCPU-minutes."]}}